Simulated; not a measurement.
{"kind": "a ferroelectric domain wall's energy and its barrier to moving", "material": "Hf₀.₇₅Zr₀.₂₅O₂ (ordered, with one Zr in each 12-atom cell)", "phase": "the polar orthorhombic phase (Pca2₁), with its long axis a, its polar and spacer layers of oxygen stacked along b, and its polar axis c. Its non-polar parent is taken as the cubic fluorite", "condition": "on its own relaxed lattice", "wall": "180° wall on (010), with the tetragonal pattern reversed and the polar layers shifted by half a cell", "domains": "B is A under the operation (−a,−b,−c) about a cation's site of the cubic fluorite. The tetragonal pattern is the oxygen columns' alternating shift along a.", "route": "As the wall moves, each oxygen stays within its own tetrahedron of cations.", "method": "Plane-wave PAW DFT at 0 K, with no applied field and no zero-point energy, in our DFT code, whose builds are named with the runs below. The main method is r²SCAN+rVV10, on whose forces the structures were relaxed. The periodic cell has 132 sites and two walls, and is 55 Å long. Its first two vectors are the single domain's, and its third was free. The two domains were joined at a plane and relaxed. After a first, narrower search, the learned potential PET-MAD relaxed 180 shaken or shifted copies of one wall, in 2 rounds that each began from the lowest form so far. DFT relaxed 5 forms, that of the first search included, each with the second wall made an image of the first, and the wall's energy is half of the cell's excess. A form was barred if it changed the middle of a domain, moved the wall, left over 11.5 Å with no polar row, had a monoclinic layer or reversed the polarisation more than once. The step is a climbing elastic band of 23 images, on which one wall moves by 5.03 Å to its next like place, everywhere at once. PET-MAD relaxed 12 starting paths, and DFT 2 of them, with steps that the potential proposed. For those starts and steps, a rough term for long-range electric fields was added to the potential. r²SCAN and PBEsol each relaxed the main method's form again, on its own relaxed crystal's lattice, and its band too if that form lasted. The values in LDA and HSE06 are single points on the main method's structures, stretched to each one's own lattice, which tend to agree better than separate relaxations would. Our DFT code's energies are on a 4×4×1 k-mesh through Γ, where the relaxations had it shifted, at a cutoff of 540 eV (510 in HSE06). Its search for lower electronic states was on for each of those points, which were closed shells, without spin. A real wall moves far more easily, by small nuclei and with the help of heat.", "numerical_checks": "In a few early wurtzites and PbTiO₃, VASP's wall energies and barriers on the same structures lay within 3% of these. In 19 walls a search three times as wide changed no energy by over 0.1%, and lowered no barrier by over 3.4 mJ/m² (7%). In short cells of 17 wurtzites and PbTiO₃ the RPA's wall energies lay 3 to 14% over r²SCAN's, and its barriers within 9%. In AgI, CuI and CuBr its energies were 25 to 290% higher, and its barriers up to 41%. In nine fluorites its energies lay within 3%, but for the Pbca wall's, which were about 10 mJ/m² (35 to 71%) lower, and its barriers were up to 54% higher. In longer cells GaN's values moved by under 1%, and the energy and barrier of PbTiO₃'s 90° wall by 1.5 and 11%.", "series": ["Domain walls in Hf₀.₇₅Zr₀.₂₅O₂ (ordered, with one Zr in each 12-atom cell), on its own relaxed lattice, changing the wall", "The 180° wall on (010), with the tetragonal pattern reversed and the polar layers shifted by half a cell, moving so that each oxygen stays within its own tetrahedron of cations, in crystals of the fluorite family on their own lattices, changing the crystal"], "lab_check": "No measured wall energy, barrier or binding energy was found for HfO₂ or ZrO₂, so these values are unchecked. Of the first twelve 180° walls calculated in Hf₀.₅Zr₀.₅O₂, the main method's lowest is the one that is locally Pbca, which is the one that has been imaged (PMC8814215). That is a weak test, since earlier calculations agree. A preprint's line scans find more La at two of HfO₂'s walls than in the domains (arXiv:2603.15041), and our mark, set beforehand, was that La paired with a vacancy binds by over 0.05 eV at more than half of the walls. It does so at four of the six that were calculated, one of them by only 0.07 eV, and the other two give no binding, since the vacancy hops. That too is weak, as it tests only a sign, and our rule for telling a hop was settled after those runs.", "doubts": ["In r²SCAN: The cell's two walls aren't alike, so the energy rests on their mean, while the step is one's.", "A step of this wall has several routes, often within about a tenth of each other, which the methods rank differently. All follow the main method's here, so another's own barrier can be lower, the LDA's perhaps by a third.", "Some of these results are doubtful; see the notes after them."], "barrier_to_one_step_mJ_per_m2": {"r²SCAN+rVV10": 408.6, "r²SCAN": 382.8, "PBEsol": 390.8, "LDA": 455.8, "HSE06": 373.1}, "frame": "The wall lies in the xy plane, with the domain A above it and B below, and a step moves it upwards, so that B grows. From the non-polar parent, A's cations are shifted against its anions towards +x, and B's towards −x, and at a 90° wall both towards +z as well. A row is a line of atoms along x.", "in_r²SCAN+rVV10": {"single_domain": {"lattice_Å": {"a": 5.241, "b": 5.028, "c": 5.053}, "change_of_polarisation_as_the_wall_passes_by_Berry_phases_µC_per_cm2": 108.0}, "expansion_across_the_wall_pm": 4, "offset_of_A's_cation_lattice_from_B's_along_x_and_y_pm": [-13, -4], "form": "The wall has split in two. The polarisation reverses across one spacer layer, as in the antipolar phase (Pbca), and the extra layer lies within one domain, between polar layers of the same sign.", "rows_across_the_wall": {"columns": "element, height above the wall (Å), shift along x (Å) from the middle of its four cations in the cubic parent", "rows": ["O -8.8 0.566", "O -8.8 0.586", "O -6.3 -0.001", "O -6.3 0.003", "O -3.8 0.591", "O -3.8 0.619", "O -1.3 0.011", "O -1.3 -0.022", "O 1.3 -0.568", "O 1.3 -0.543", "O 3.8 0.001", "O 3.8 -0.102", "O 6.3 -0.133", "O 6.3 -0.011", "O 8.8 -0.490", "O 8.8 -0.515"]}, "bonds_and_charges": {"about": "An ion's neighbours are the counter-ions within 1.27 times the mean of its three shortest bonds.", "in_a_domain": {"Hf": {"ions_by_number_of_neighbours": {"7": 3}, "shortest_mean_longest_bond_Å": [2.028, 2.144, 2.234], "least_and_most_Bader_charge": [2.73, 2.73]}, "O": {"least_and_most_Bader_charge": [-1.37, -1.35]}, "Zr": {"ions_by_number_of_neighbours": {"7": 1}, "shortest_mean_longest_bond_Å": [2.034, 2.159, 2.252], "least_and_most_Bader_charge": [2.69, 2.69]}}, "within_2.9_Å_of_the_wall": {"Hf": {"ions_by_number_of_neighbours": {"7": 5}, "shortest_mean_longest_bond_Å": [2.018, 2.146, 2.297], "least_and_most_Bader_charge": [2.73, 2.74]}, "O": {"least_and_most_Bader_charge": [-1.37, -1.34]}, "Zr": {"ions_by_number_of_neighbours": {"7": 1}, "shortest_mean_longest_bond_Å": [2.02, 2.155, 2.238], "least_and_most_Bader_charge": [2.69, 2.69]}}, "the_same_at_the_top_of_the_step": {"O": {"least_and_most_Bader_charge": [-1.38, -1.33]}, "Hf": {"ions_by_number_of_neighbours": {"6": 2, "7": 1}, "shortest_mean_longest_bond_Å": [2.008, 2.121, 2.292], "least_and_most_Bader_charge": [2.73, 2.74]}, "Zr": {"ions_by_number_of_neighbours": {"7": 1}, "shortest_mean_longest_bond_Å": [2.021, 2.156, 2.266], "least_and_most_Bader_charge": [2.68, 2.68]}}}, "step": {"wall's_area_in_the_cell_Å2": 26.5, "images'_energies_meV": [0, 69, 197, 192, 250, 310, 187, 311, 456, 573, 655, 620, 617, 631, 648, 665, 676, 613, 474, 369, 259, 194, 198, 71, -4], "share_of_the_step's_dipole_by_formal_charges": [0.0, -0.03, -0.07, -0.1, -0.07, 0.01, 0.12, 0.09, 0.12, 0.17, 0.23, 0.29, 0.4, 0.46, 0.5, 0.54, 0.7, 0.77, 0.81, 0.89, 0.91, 0.9, 0.93, 0.96, 1.0], "furthest_move": "O, by 1.73 Å", "order": "The cell's 2 moving rows go partly out of step."}}, "in_r²SCAN": {"lattice_Å": {"a": 5.256, "b": 5.04, "c": 5.068}, "change_of_polarisation_as_the_wall_passes_by_Berry_phases_µC_per_cm2": 104.1}, "in_PBEsol": {"lattice_Å": {"a": 5.235, "b": 5.026, "c": 5.049}, "change_of_polarisation_as_the_wall_passes_by_Berry_phases_µC_per_cm2": 108.8}, "band_edges": {"about": "On the k-mesh, with the potentials lined up in the middles of the domains.", "r²SCAN+rVV10": {"gap_of_a_single_domain_eV": 4.695, "gap_of_the_cell_with_walls_eV": 4.153, "shifts_of_its_valence_and_conduction_edges_eV": [0.41, -0.14]}, "HSE06": {"gap_of_a_single_domain_eV": 5.817, "gap_of_the_cell_with_walls_eV": 5.247, "shifts_of_its_valence_and_conduction_edges_eV": [0.42, -0.15]}}, "structure_in_r²SCAN+rVV10": {"about": "The atoms within 5.5 Å of the plane where the domains were joined, in Å.", "cell": [[5.053, 0.0, 0.0], [0.0, 5.241, 0.0], [0.081, -0.049, 55.4]], "atoms": ["Zr 0.046 -0.143 -5.125", "Hf 2.576 2.819 -5.133", "O 1.887 1.964 -3.416", "O 4.421 0.690 -3.390", "O 1.927 4.586 -4.169", "O 4.435 3.304 -4.169", "Hf 0.024 2.472 -2.435", "Hf 2.550 0.205 -2.438", "O 1.283 1.290 -1.067", "O 3.800 1.396 -1.072", "O 1.249 4.015 -1.505", "O 3.768 3.892 -1.503", "Zr -0.015 -0.138 -0.114", "Hf 2.510 2.812 -0.120", "O 0.642 0.723 1.592", "O 3.172 1.932 1.571", "O 0.675 3.335 0.875", "O 3.188 4.551 0.879", "Hf -0.088 2.515 2.563", "Hf 2.438 0.150 2.562", "O 1.237 1.549 3.878", "O 3.759 1.122 3.867", "O 1.133 4.135 3.621", "O 3.656 3.763 3.631", "Zr 0.022 0.002 5.025", "Hf 2.563 2.644 5.016"]}, "notes_on_the_results": {"doubts": ["In r²SCAN+rVV10: The cell's two walls aren't alike, so the energy rests on their mean, while the step is one's.", "In PBEsol: The cell's two walls aren't alike, so the energy rests on their mean, while the step is one's."]}, "run_times": ["r²SCAN+rVV10 relaxation of the unit cell in our DFT code, with starts or steps proposed by the learned potential PET-MAD, and its Berry phases (12 atoms): 70 s on 8 vCPUs (AMD EPYC).", "r²SCAN+rVV10 relaxations and elastic bands of a clean wall in our DFT code, with starts or steps proposed by the learned potential PET-MAD and a rough term for long-range fields (132 atoms): 11,083 s on 16 vCPUs (AMD EPYC).", "search for a wall's forms by the learned potential PET-MAD, with a rough term for long-range fields, 2 runs (132 atoms): 588 to 1,092 s each on 16 vCPUs (AMD EPYC).", "r²SCAN+rVV10 relaxation of a clean wall in our DFT code, with starts or steps proposed by the learned potential PET-MAD, 6 runs (132 atoms): 274 to 439 s each on 16 vCPUs (AMD EPYC, Intel Xeon).", "search for a wall's paths by the learned potential PET-MAD, with a rough term for long-range fields (132 atoms): 1,532 s on 16 vCPUs (AMD EPYC).", "r²SCAN+rVV10 elastic band of a clean wall in our DFT code, with starts or steps proposed by the learned potential PET-MAD and a rough term for long-range fields, 5 runs (132 atoms): 4,748 to 11,479 s each on 16 vCPUs (AMD EPYC, AMD EPYC 9755, Intel Xeon).", "r²SCAN+rVV10 single points in our DFT code, with a search for lower electronic states (132 atoms): 978 s on 16 vCPUs (Intel Xeon).", "LDA relaxation of the unit cell in our DFT code, with starts or steps proposed by the learned potential PET-MAD, and its Berry phases (12 atoms): 78 s on 8 vCPUs (AMD EPYC).", "LDA single points in our DFT code, with a search for lower electronic states (132 atoms): 722 s on 16 vCPUs (Intel Xeon).", "HSE06 relaxation of the unit cell in our DFT code, with starts or steps proposed by the learned potential PET-MAD (12 atoms): 181 s on 8 vCPUs (Intel Xeon).", "HSE06 single points in our DFT code, with a search for lower electronic states (132 atoms): 158 s on one H100.", "r²SCAN relaxation of the unit cell in our DFT code, with starts or steps proposed by the learned potential PET-MAD, and its Berry phases (12 atoms): 200 s on 8 vCPUs (AMD EPYC).", "r²SCAN relaxations and elastic bands of a clean wall in our DFT code, with starts or steps proposed by the learned potential PET-MAD and a rough term for long-range fields (132 atoms): 12,513 s on 16 vCPUs (AMD EPYC).", "r²SCAN relaxation of a clean wall in our DFT code, with starts or steps proposed by the learned potential PET-MAD, 2 runs (132 atoms): 231 to 365 s each on 16 vCPUs (AMD EPYC).", "r²SCAN elastic band of a clean wall in our DFT code, with starts or steps proposed by the learned potential PET-MAD and a rough term for long-range fields (132 atoms): 4,204 s on 16 vCPUs (AMD EPYC).", "r²SCAN single points in our DFT code, with a search for lower electronic states (132 atoms): 1,320 s on 16 vCPUs (Intel Xeon 6975P-C).", "PBEsol relaxation of the unit cell in our DFT code, with starts or steps proposed by the learned potential PET-MAD, and its Berry phases (12 atoms): 93 s on 8 vCPUs (AMD EPYC).", "PBEsol relaxations and elastic bands of a clean wall in our DFT code, with starts or steps proposed by the learned potential PET-MAD and a rough term for long-range fields (132 atoms): 26,549 s on 16 vCPUs (Intel Xeon).", "PBEsol relaxation of a clean wall in our DFT code, with starts or steps proposed by the learned potential PET-MAD, 2 runs (132 atoms): 611 to 759 s each on 16 vCPUs (Intel Xeon).", "PBEsol elastic band of a clean wall in our DFT code, with starts or steps proposed by the learned potential PET-MAD and a rough term for long-range fields (132 atoms): 3,517 s on 16 vCPUs (AMD EPYC).", "PBEsol single points in our DFT code, with a search for lower electronic states (132 atoms): 560 s on 16 vCPUs (AMD EPYC 9755)."]}